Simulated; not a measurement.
{"formula": "TlSr2CaCu2O7", "space_group": "P4/mmm", "property": "optical response and colour of a metal", "method": {"name": "r²SCAN", "program": "dft", "known_error": "In our tests on 21 metals, its reflectance near 633 nm missed the measured one by 4 percentage points in the median, but by 19 to 28 in copper, TiN and AuAl₂, and in an earlier test by 38 in VN."}, "notes": ["The spectrum is that of independent particles, without local fields or spin–orbit coupling. The free electrons' damping isn't calculated, but taken as 0.1 eV. The transitions between bands are smeared by 0.1 eV, and their lifetimes, which would smooth peaks and dips, are left out.", "A reflectance is a flat surface's at normal incidence, and the colour is that of its mirror reflection in daylight. They and ε are means over polarisations. The film is free-standing and has that mean ε, and the sunlight is AM1.5G. The sphere is far smaller than the wavelength, and a value for a range is a mean over photon energy. The dip is the lowest clear local minimum from 390 to 750 nm, and its place is only rough.", "Correlation, which makes the electrons of a narrow d band heavier, is left out, so the real plasma energies are probably lower.", "The lowest plasmon is taken as the first energy at which ε₁ rises through zero with an ε₂ under 2, or under 5 if that zero is sharp.", "The remaining notes are on the crystal's structure and ground state.", "r²SCAN binds monovalent Cu in oxides too weakly against divalent Cu and the metal, by about 0.1 eV for each Cu atom in our test against measurement. So it makes Cu₂O unstable against CuO and Cu, though the real one is stable."], "caution": "The crystal's structure or ground state is in some doubt; see the notes after the results.", "structure": {"cell": {"a": 3.734, "c": 12.139}, "sites": [["Tl", "1a", 0, 0, 0], ["Sr", "2h", 0.5, 0.5, 0.2091], ["Ca", "1d", 0.5, 0.5, 0.5], ["Cu", "2g", 0, 0, 0.3603], ["O", "1c", 0.5, 0.5, 0], ["O", "2g", 0, 0, 0.1715], ["O", "4i", 0, 0.5, 0.3716]], "relaxed_in": "r²SCAN", "starting_structure": "a calculated one from the Materials Project"}, "values": {"unscreened_plasma_energy_of_free_electrons_eV": 2.51, "least_unscreened_plasma_energy_over_polarisations_eV": 0.52, "polarisation_of_plasmon_and_onset": "across c", "lowest_plasmon_eV": null, "interband_onset_eV": null, "reflectance_percent": {"450 nm": 22, "550 nm": 16, "633 nm": 14, "650 nm": 16}, "permittivity_at_633_nm": {"ε1": 3.0, "ε2": 1.4}, "dip_in_reflectance": {"wavelength_nm": 610, "reflectance_percent": 13}, "interband_ε2": {"0.5 eV": 13, "0.75 eV": 9.9, "1 eV": 5.9, "1.25 eV": 4.3, "1.5 eV": 2.7, "2 eV": 1.2, "3 eV": 3.8, "5 eV": 1.7}, "colour_CIELAB": {"L*": 48, "a*": -3, "b*": -10, "C*": 11}, "sunlight_absorbed_by_an_opaque_piece_percent": 70, "daylight_through_a_10_nm_film_percent": 78, "width_of_hyperbolic_range_eV": 0.05, "absorption_of_a_small_sphere_in_water_um2_per_um3": {"400 to 700 nm": 14, "700 to 1350 nm": 17}, "mean_interband_ε2_from_800_to_2500_nm": 6.4}, "ground_state": {"method": "r²SCAN", "program": "dft", "energy_above_hull_meV_per_atom": 8, "magnetic_order": "none"}, "notes_on_the_results": {"notes": ["The free electrons' plasma energy is 2.51 eV (3.0 across c and 0.5 along c). The plasmon is given for light polarised across c, where the crystal conducts best. That polarisation's ε₁ first rises through zero at 1.82 eV, but with an ε₂ of 2.3 that is too damped to count as a plasmon. With such a loss a zero counts only if its width is under a fifth of its energy, and this one's width is 0.65 eV. That polarisation has no plasmon up to 24 eV.", "Up to 8 eV, the mean ε₂ of the transitions between bands has local peaks of 14 at 0.4 eV, 4.6 at 2.8 eV and 5.2 at 3.7 eV. For light polarised across c, the ε₂ of the transitions between bands is already over 1 at 0.3 eV, the lowest energy that is looked at, so no onset is given.", "At 633 nm, depending on the polarisation, it reflects 11% across c and 20% along c, a contrast of 9 points.", "Between 0.5 and 5 eV, a small sphere of it in water absorbs with its most prominent peak at 4.32 eV, where its cross-section for each volume is 58 μm² per μm³ and ε is 0.30 + 4.1i. The sphere's plasmon needs ε₁ near −3.5 and a small ε₂.", "From 0.56 eV to 0.61 eV the crystal is hyperbolic: ε₁ is negative for one polarisation and positive for another, and in both larger in size than ε₂. The loss matters least at 0.57 eV, where ε is −20 + 18i across c and 3.0 + 2.6i along c. Its lower end is set by the positive ε₁, and just beyond it ε is 2.3 + 2.8i along c. Its upper end is set by the negative ε₁, and just beyond it ε is −15 + 15i across c.", "The remaining notes are on the crystal's structure and ground state.", "By the formula's charges, there are holes on its Cu or its anions, which r²SCAN may spread too far. So the real crystal may have moments or a gap, as most other salts with such holes do in our calculations."]}, "run_times": {"this_property": ["r²SCAN single point with independent-particle optics (13 atoms, 384 k-points, 69 empty bands): 24 min on 4 vCPUs (AMD EPYC)."]}}